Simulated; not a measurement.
{"formula": "RhSeCl", "space_group": "P3m1", "property": "spin–orbit splittings at the band edges", "method": {"name": "r²SCAN with spin–orbit coupling", "program": "dft", "known_error": "In our tests on 11 semiconductors with no atom heavier than tellurium, r²SCAN's split-off energies were typically 5% under the measured ones (in Carrier and Wei, arXiv:cond-mat/0403409), while its gaps are usually too narrow, and its spin splittings have had only one test against measurement (Sakano et al., arXiv:1205.3005)."}, "notes": ["The bands, and so the gap, were made self-consistent with spin–orbit coupling, with no atom moved.", "Coordinates of k are in the reciprocal axes of the conventional cell.", "The remaining notes are on the crystal's structure and ground state.", "In our tests on compounds of Rh, Ir, Pd, Pt or Au with oxygen or a halogen, the gap in r²SCAN+rVV10 was typically 30 to 50% narrower than HSE06's, which may itself be too wide."], "values": {"r²SCAN_gap_without_the_coupling_eV": 1.45, "r²SCAN_gap_with_the_coupling_eV": 1.36, "valence_top_at": "near k = (0, 0.18, 0.38)", "conduction_bottom_at": "near k = (0.3, 0.3, 0)", "valence_spin_splitting_meV": 93, "conduction_spin_splitting_meV": 61}, "measured": ["Measured on RhSeCl (P63mc): band gap 1.4 eV (powder, 295 K, transmission EELS onset)."], "structure": {"cell": {"a": 3.501, "c": 5.836}, "sites": [["Rh", "1a", 0, 0, 0], ["Se", "1b", "1/3", "2/3", 0.2215], ["Cl", "1c", "2/3", "1/3", 0.7417]], "relaxed_in": "r²SCAN+rVV10", "starting_structure": "a calculated one from the Alexandria database"}, "ground_state": {"method": "r²SCAN+rVV10", "program": "dft", "energy_above_hull_meV_per_atom": 0, "magnetic_order": "none"}, "notes_on_the_results": {"notes": ["Without the coupling, neither edge is a threefold level that lies clear of the other bands, so no split-off energy is given.", "Spins at the valence edge: the band's two branches lie 93 meV apart. The edge is a valley away from the k-points at which time reversal makes them meet, so it has no linear coefficient.", "Spins at the conduction edge: the band's two branches lie 61 meV apart. The edge is a valley away from the k-points at which time reversal makes them meet, so it has no linear coefficient.", "The remaining notes are on the crystal's structure and ground state.", "The crystal's relaxation began in space group Cm with 3 atoms in the primitive cell, and ended within 0.03 Å of the higher symmetry of space group P3m1."]}, "run_times": {"this_property": ["r²SCAN single point, 2 runs (3 atoms): 4 s (196 k-points) and 5 s (756 k-points) on 4 vCPUs (Intel Xeon).", "r²SCAN single point with band energies, 3 runs (3 atoms, 196 k-points): from 4 s (bands at 19 k-points) to 6 s (bands at 46 k-points) on 4 vCPUs (Intel Xeon), summing to 16 s.", "r²SCAN+SOC single point with band energies (3 atoms, 196 k-points, with a search for the band edges over many further k-points): 11 s on 4 vCPUs (Intel Xeon).", "Together these used 2.4 vCPU-minutes."]}}